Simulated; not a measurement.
{"formula": "In2U3Se6", "space_group": "C2/m", "property": "magnetic ground state among collinear orders", "method": {"name": "r²SCAN+rVV10", "program": "dft", "known_error": "On compounds of Ce, Yb and the actinides in our tests, it told rightly whether a magnet has a net moment or is an antiferromagnet in 29 of 41, and gave moments to 30 of 43 that have no magnetic order. Its competing phases and elements may have used any of our builds. Put on one zero, their energies agreed within 0.13 meV per atom in nine of ten, but about one magnetic run in fifty ended in another state."}, "notes": ["The moments are spins alone, and a site's is that within a sphere whose radius is about 0.4 of its atom's shortest bond.", "A label such as U1 counts that element's sites, in the structure's order.", "The values with spin–orbit coupling rest on a further run, with no atom moved and the spins started along c. All the others leave it out. A small change in an actinide's spin doesn't show that the coupling matters little.", "A partly filled 5f shell has several states in r²SCAN, and a calculation can end in one that is up to 0.1 eV per atom above the lowest, with another gap and another ranking of the magnetic orders. In our tests, r²SCAN's volumes for metals with moments on uranium ran from 4% too small to 7% too large.", "The moments on uranium are the spins alone, without the orbital moment, which opposes the spin and is usually as large or larger. The real moments on uranium, and their order, may be quite different, and in many such metals they vanish.", "DFT can miss strong correlation in the 5f bands of uranium, so the real states at the Fermi level may be quite different.", "r²SCAN+rVV10 can give a metal moments that are too large, or that the real one lacks, and can choose the wrong order."], "caution": "Some of these results are doubtful; see the notes after them.", "values": {"magnetic_order": "antiferromagnetic", "kind_of_order_is_decided_in_this_method": false, "net_moment_μB_per_formula_unit": 0.0, "site_moments_μB": {"U1": [2.38, -2.38], "U2": [2.43, -2.43], "Se1": [0.06, -0.06], "Se2": [0.05, -0.05]}, "with_spin_orbit": {"sizes_of_spin_moments_μB": {"U": 2.27}}, "without_it_on_the_same_k_points": {"sizes_of_spin_moments_μB": {"U": 2.41}}, "list_of_orders": [{"order": "the ground state's order (spins opposed in none of the U2–U2 pairs at 4.11 Å, none of the U1–U2 pairs at 4.13 Å and all of the U1–U1 pairs at 8.08 Å)", "energy_meV_per_magnetic_atom": -15.4}, {"order": "parallel spins", "energy_meV_per_magnetic_atom": 0}, {"order": "spins opposed in all of the U2–U2 pairs at 4.11 Å, 1/3 of the U1–U2 pairs at 4.13 Å and all of the U1–U1 pairs at 8.08 Å", "energy_meV_per_magnetic_atom": 32}]}, "structure": {"cell": {"a": 7.181, "b": 12.454, "c": 8.043, "beta": 107.32}, "sites": [["In", "4g", 0, 0.1673, 0], ["U", "2c", 0, 0, 0.5], ["U", "4h", 0, 0.3341, 0.5], ["Se", "4i", 0.2582, 0, 0.2855], ["Se", "8j", 0.236, 0.1667, 0.7125]], "relaxed_in": "r²SCAN+rVV10", "starting_structure": "a calculated one from the Alexandria database"}, "ground_state": {"method": "r²SCAN+rVV10", "program": "dft", "energy_above_hull_meV_per_atom": 95}, "notes_on_the_results": {"notes": ["By their coarse meshes of k-points, the list's energies can be several meV off.", "The magnetic order is undecided, since the lowest states are too close to rank with confidence. One of them has a net moment of 8.0 μB per formula unit, and the values are for another. Spins are parallel out to 7.19 Å, and opposed in all of the U1–U2 pairs at 8.04 Å and in all of the U1–U1 pairs at 8.04 Å. The spins form alternating (001) layers, 7.7 Å apart.", "This is the lowest state found from 15 collinear starts. The list's distances and energies, per U, are from rougher runs with fewer k-points, on the structure relaxed from parallel spins. With the two compared states relaxed and with the full k-points, this state lies 1.1 meV per U below parallel spins. The list leaves out further states, from +32 up."]}}